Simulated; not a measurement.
{"guest": "C", "face": "CoAl(110)", "about": "C in place of Co, from the face inwards. That bears on whether it gathers at the face of a growing film of CoAl, or is buried in it. The face was cut from the crystal with a = 2.84 Å, with Al and Co outermost. It's the face that NiAl and RhAl have lowest in rev-vdW-DF2, and its surface energy is 5% above that of CoAl's own lowest, (210), at the middle of the film's range of chemical potentials. In r²SCAN+rVV10 a thinner clean slab has a lower magnetic state, which isn't used.", "method": "Plane-wave PAW DFT in VASP 6.6.1, with its usual datasets at 450 eV. rev-vdW-DF2 made the structures, from the proposals of the learned potential PET-MAD. RPBE, BEEF-vdW and r²SCAN+rVV10 are single points on those, with all lengths scaled to each one's own lattice. The face is an ideal one, in a small cell with no other defect, and energies are electronic unless they say otherwise. The slab is Al36Co36, 10.1 Å thick with its lowest 24 atoms held, in a cell of 0.68 nm² by 23.5 Å. Its k-mesh is 3×3 for structures and 4×4 shifted for energies, which are extrapolated from a Gaussian smearing of 0.2 eV, and have a dipole correction. The slab's runs have no spin, and each state was tested for a magnet from one start in rev-vdW-DF2. Against rev-vdW-DF2's, lengths are +1.3% in RPBE, +0.7% in BEEF-vdW, -0.7% in r²SCAN+rVV10. The guest is counted from CH4 less 2 H2, in the gas, and the atom that it replaces from ferromagnetic solid Co, which needn't be in equilibrium with this compound.", "search": "One Co atom was replaced in each of 3 of its planes. At each site, PET-MAD relaxed 32 starts up to 1.5 Å off the site, and DFT the lowest one or two that stayed within 2.4 Å of it and left the other atoms on theirs. Any structure in which whole planes of the film had slid was set aside, even if lower, since these values are for the unfaulted film. The guest may be lower between the atoms, on top of the face, or where a neighbour has filled the site, none of which is sought here, and nor is any barrier.", "known_errors": ["Our check against measurements, mostly quoted ones, had only lone atoms in pure metals, with no halogen and only two on a lattice site. It added the interstitials' zero-point energies. For the deepest H's energy against the enthalpy of solution in the bulk, in 14 cases (H), rev-vdW-DF2 was off by a mean 0.11 eV (24% of their mean size), and by 21% in the changes between them, which met our mark. The first figure is 42% in RPBE, 52% in BEEF-vdW and 23% in r²SCAN+rVV10. For the face's state against the deepest, beside the enthalpy of segregation, in 15 cases (C, S, Si and H), rev-vdW-DF2 was off by a mean 0.29 eV (23% of their mean size), and by 56% in the changes between them, which missed our mark. The first figure is 25% in RPBE, 25% in BEEF-vdW and 30% in r²SCAN+rVV10. Those on a lattice site were off by 0.70 eV (50%) and 0.75 eV (79%), against measurements that we had marked beforehand as weak.", "In random samples, the differences between a case's states and tops moved by a mean 0.01 eV (1% of their mean size) and at most 0.10 eV, in 174 cases, with two more k-points each way in rev-vdW-DF2. Lone atoms' formation energies then moved by a mean 0.01 eV (1% of their mean size) and at most 0.14 eV, in 171 cases. The Bader charges' grid wasn't tested.", "Our DFT code, a second code with its own datasets, differed on the energies between states and tops by a mean 0.02 eV (1% of their mean size) and at most 0.14 eV, in 122 cases, and in r²SCAN+rVV10 by a mean 0.02 eV (1% of their mean size) and at most 0.15 eV, in 122 cases. It didn't repeat the formation energies.", "On lattice sites, a larger slab moved those differences in rev-vdW-DF2 by a mean 0.11 eV (13% of their mean size) and at most 0.53 eV, in 18 cases, and the formation energies by a mean 0.09 eV (5% of their mean size) and at most 0.59 eV, in 20 cases.", "Between the atoms, a larger slab moved those differences in rev-vdW-DF2 by a mean 0.08 eV (4% of their mean size) and at most 0.37 eV, in 9 cases, and the formation energies by a mean 0.05 eV (4% of their mean size) and at most 0.20 eV, in 9 cases.", "With three times the starts, on the same potential, 1 of 119 states and 1 of 15 tops were new or over 0.05 eV lower."], "sites": [{"site_under_the_outermost_atoms_Å": 0.2, "the_guest_lies": "beside or over the vacancy, rather than in it", "formation_energy_eV": {"rev-vdW-DF2": 3.07, "RPBE": 3.6, "BEEF-vdW": 3.48, "r²SCAN+rVV10": 3.38, "range": "0.53 eV, 16% of their mean size", "signs": "agree"}, "energy_over_that_at_4.1_Å_eV": {"rev-vdW-DF2": -2.11, "RPBE": -1.94, "BEEF-vdW": -1.93, "r²SCAN+rVV10": -2.39, "range": "0.46 eV, 22% of their mean size", "signs": "agree"}, "in_rev-vdW-DF2": {"move_off_the_site_Å": 1.98, "height_over_the_clean_face's_outermost_atoms_Å": -0.86, "nearest_neighbours_Å": {"Co": [1.82, 1.88, 2.02], "Al": [1.96, 2.0]}, "bader_charge_e": -1.52, "largest_move_of_a_film_atom_Å": 0.85, "it_and_its_neighbours_Å": "C 0.00 0.00 -0.86; Co -0.53 -1.63 -0.26; Co 0.29 1.45 -2.01; Al -1.30 -0.45 -2.26; Al 1.29 0.34 0.63; Co 1.23 -1.03 -2.08"}}, {"site_under_the_outermost_atoms_Å": 2.1, "the_guest_lies": "beside or over the vacancy, rather than in it", "formation_energy_eV": {"rev-vdW-DF2": 3.43, "RPBE": 3.87, "BEEF-vdW": 3.87, "r²SCAN+rVV10": 3.87, "range": "0.44 eV, 12% of their mean size", "signs": "agree"}, "energy_over_that_at_4.1_Å_eV": {"rev-vdW-DF2": -1.74, "RPBE": -1.67, "BEEF-vdW": -1.53, "r²SCAN+rVV10": -1.9, "range": "0.37 eV, 22% of their mean size", "signs": "agree"}, "in_rev-vdW-DF2": {"move_off_the_site_Å": 2.19, "height_over_the_clean_face's_outermost_atoms_Å": -0.83, "nearest_neighbours_Å": {"Co": [1.81, 1.83, 1.87], "Al": [1.98, 2.01]}, "bader_charge_e": -1.49, "largest_move_of_a_film_atom_Å": 0.85, "it_and_its_neighbours_Å": "C 0.00 0.00 -0.83; Co 0.42 1.66 -0.22; Co 1.50 -0.86 -0.22; Co -0.33 -1.40 -2.02; Al 1.16 0.60 -2.31; Al -1.33 -0.26 0.66"}}, {"site_under_the_outermost_atoms_Å": 4.1, "the_guest_lies": "beside or over the vacancy, rather than in it", "formation_energy_eV": {"rev-vdW-DF2": 5.17, "RPBE": 5.54, "BEEF-vdW": 5.41, "r²SCAN+rVV10": 5.77, "range": "0.60 eV, 11% of their mean size", "signs": "agree"}, "in_rev-vdW-DF2": {"move_off_the_site_Å": 0.97, "height_over_the_clean_face's_outermost_atoms_Å": -3.43, "nearest_neighbours_Å": {"Co": [1.89], "Al": [2.08, 2.08, 2.08, 2.08]}, "bader_charge_e": -1.92, "largest_move_of_a_film_atom_Å": 0.09, "it_and_its_neighbours_Å": "C 0.00 0.00 -3.43; Co 1.27 0.45 -2.10; Al 0.78 1.79 -4.15; Al 1.73 -0.90 -4.15; Al -0.20 -1.58 -2.10; Al -1.15 1.10 -2.10"}}], "run_times": ["rev-vdW-DF2 single points on a crystal at several volumes in VASP, 2 runs (2 atoms): 338 to 432 s each on 16 vCPUs (AMD EPYC).", "RPBE single points on a crystal at several volumes in VASP, 2 runs (2 atoms): 24 to 76 s each on 16 vCPUs (AMD EPYC).", "BEEF-vdW single points on a crystal at several volumes in VASP, 2 runs (2 atoms): 388 to 399 s each on 16 vCPUs (AMD EPYC).", "r²SCAN+rVV10 single points on a crystal at several volumes in VASP, 2 runs (2 atoms): 83 to 214 s each on 16 vCPUs (AMD EPYC).", "a search with the learned potential PET-MAD, 4 runs (72 atoms): 60 to 139 s each on 16 vCPUs (AMD EPYC, Intel Xeon).", "rev-vdW-DF2 relaxation of a slab in VASP, with the learned potential PET-MAD choosing the steps, 8 runs (72 atoms): 526 to 1,134 s each on 16 vCPUs (AMD EPYC, Intel Xeon).", "rev-vdW-DF2 single point on a slab in VASP, with Bader's charges by critic2, 6 runs (72 atoms): 412 to 719 s each on 16 vCPUs (AMD EPYC, Intel Xeon).", "RPBE, BEEF-vdW and r²SCAN+rVV10 single points on a slab in VASP, 4 runs (72 atoms): 2,358 to 3,372 s each on 16 vCPUs (AMD EPYC, Intel Xeon).", "rev-vdW-DF2 test for spin in VASP, 4 runs (72 atoms): 2,038 to 9,092 s each on 16 vCPUs (AMD EPYC, Intel Xeon).", "rev-vdW-DF2 relaxation of a molecule, and its single points in four functionals, in VASP, 2 runs (2 to 5 atoms): 132 to 153 s each on 16 vCPUs (AMD EPYC)."]}